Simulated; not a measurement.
{"formula": "La2Au3In5", "space_group": "Cmc2_1", "property": "relaxed structure and formation energy", "method": {"name": "r²SCAN", "program": "our DFT code", "known_error": "On alloys and other crystals with few anions or none in our tests, it missed measured formation enthalpies by 0.05 eV per atom and volumes by 1.5% on average. Its competing phases and elements may have used any of our builds. Put on one zero, their energies agreed within 0.13 meV per atom in nine of ten, but about one magnetic run in fifty ended in another state."}, "notes": ["A learned potential took the relaxation's first steps, and DFT finished it. No distortion of lower symmetry was looked for, except any that an order of spins or orbitals brings, so the crystal may be unstable against one.", "The values with spin–orbit coupling rest on a further run, with no atom moved. All the others leave it out. In our tests on six compounds, our DFT code and VASP differed by 0.01 eV per atom on average in the coupling's effect on the formation energy.", "The hull is built from a list of measured and predicted phases of these elements, in the same method. Most of those were relaxed by a learned potential and then loosely by DFT, which in a few left the potential's cell as it was.", "In our tests the cohesive energies of 22 transition metals missed by 0.4 eV per atom on average, and a compound carries its elements' errors in proportion.", "The states at the Fermi level are averaged over about 0.1 eV.", "A label such as La1 counts that element's sites, in the structure's order.", "The formation energy is relative to double hcp La, fcc Au and tetragonal In.", "Our list of phases has no other structure of this formula, so none was compared."], "values": {"formation_energy_eV_per_atom": -0.676, "energy_above_hull_meV_per_atom": 0, "cohesive_energy_eV_per_atom": 3.69, "band_gap_eV": 0.0, "states_at_fermi_level_per_eV_per_atom": 0.42, "unenhanced_sommerfeld_coefficient_mJ_per_K2_per_mol_of_atoms": 0.99, "density_g_per_cm3": 9.98, "volume_Å3_per_atom": 24.01, "magnetic_order": "none", "formation_energy_with_spin_orbit_eV_per_atom": -0.695, "band_gap_with_spin_orbit_eV": 0.0, "states_at_fermi_level_with_spin_orbit_per_eV_per_atom": 0.4, "dimensions_of_bonding": 3, "is_polar": true, "nearest_neighbours_Å": {"Au–In": 2.78, "La–Au": 3.11}, "neighbours": {"La1": "5 Au (1 at 3.11, 2 at 3.30 and 2 at 3.38 Å), 8 In at 3.31 to 3.64 Å and 2 La at 3.90 Å [1 more Au at 3.86 Å]", "La2": "5 Au (2 at 3.33, 2 at 3.62 and 1 at 3.86 Å) and 10 In at 3.36 to 3.84 Å", "Au1": "6 In at 2.78 to 3.13 Å and 3 La (1 at 3.11 and 2 at 3.33 Å)", "Au2": "7 In at 2.81 to 2.89 Å and 2 La at 3.62 Å", "Au3": "5 In at 2.79 to 2.91 Å and 4 La (2 at 3.30 and 2 at 3.38 Å)", "In1": "3 Au (2 at 2.79 and 1 at 2.92 Å), 3 In (1 at 3.01 and 2 at 3.53 Å) and 4 La (2 at 3.36 and 2 at 3.45 Å)", "In2": "4 Au (1 at 2.78, 2 at 2.86 and 1 at 2.89 Å), 5 In (1 at 3.08, 2 at 3.37 and 2 at 3.55 Å) and 3 La (2 at 3.38 and 1 at 3.58 Å)", "In3": "3 Au (2 at 2.85 and 1 at 2.87 Å), 4 In (1 at 3.01, 1 at 3.08 and 2 at 3.37 Å) and 3 La (2 at 3.36 and 1 at 3.56 Å)", "In4": "4 Au (1 at 2.81, 1 at 2.89 and 2 at 3.13 Å), 7 In (1 at 3.13 and 6 at 3.53 to 3.77 Å) and 3 La (2 at 3.64 and 1 at 3.84 Å)", "In5": "4 Au (2 at 2.83, 1 at 2.85 and 1 at 2.91 Å), 1 In at 3.13 Å and 5 La (2 at 3.31, 1 at 3.46 and 2 at 3.51 Å)"}, "lowest_mixture_of_other_formulas": [{"formula": "La3Au4In7", "space_group": "C2/m", "share_of_atoms": 0.467, "formation_energy_eV_per_atom": -0.693, "structure_is_from": "Alexandria"}, {"formula": "La2Au3In4", "space_group": "P-62m", "share_of_atoms": 0.3, "formation_energy_eV_per_atom": -0.724, "structure_is_by_analogy": true}, {"formula": "LaAu2In4", "space_group": "Pnma", "share_of_atoms": 0.233, "formation_energy_eV_per_atom": -0.563, "structure_is_from": "the Materials Project"}], "energy_above_that_mixture_meV_per_atom": -4}, "structure": {"cell": {"a": 4.711, "b": 27.081, "c": 7.528}, "sites": [["La", "4a", 0, 0.0191, 0], ["La", "4a", 0, 0.3263, 0.0329], ["Au", "4a", 0, 0.1075, 0.7368], ["Au", "4a", 0, 0.2752, 0.5368], ["Au", "4a", 0, 0.4515, 0.7878], ["In", "4a", 0, 0.1013, 0.3494], ["In", "4a", 0, 0.2066, 0.8315], ["In", "4a", 0, 0.2083, 0.2408], ["In", "4a", 0, 0.3787, 0.507], ["In", "4a", 0, 0.448, 0.1746]], "relaxed_in": "r²SCAN", "before_relaxation": {"source": "a calculated one from the Alexandria database", "space_group": "Cmc2_1", "cell": {"a": 4.75, "b": 27.234, "c": 7.583}, "sites": [["La", "4a", 0, 0.0189, 0], ["La", "4a", 0, 0.3266, 0.036], ["Au", "4a", 0, 0.1073, 0.737], ["Au", "4a", 0, 0.274, 0.5389], ["Au", "4a", 0, 0.4522, 0.789], ["In", "4a", 0, 0.1012, 0.3488], ["In", "4a", 0, 0.2063, 0.8341], ["In", "4a", 0, 0.2075, 0.242], ["In", "4a", 0, 0.3786, 0.5096], ["In", "4a", 0, 0.448, 0.176]]}}, "notes_on_the_results": {"notes": ["The relaxed crystal is itself among the listed phases, one from Alexandria.", "No lower state came from starting with parallel or opposed spins."]}, "run_times": {"relaxation_and_ground_state": ["The learned potential PET-MAD, first guess at the structure, which DFT may not use (20 atoms): 17 s on 4 vCPUs (AMD EPYC).", "Our DFT code, r²SCAN single point, 10 runs (20 atoms): from 20 s (80 k-points, light settings) to 2.5 min (80 k-points, spin-polarised, light settings) on 4 vCPUs, summing to 11 min.", "Our DFT code, r²SCAN single point, 2 runs (40 atoms, 50 k-points, spin-polarised, light settings): 68 s to 2.2 min each on 16 vCPUs.", "Our DFT code, r²SCAN relaxation (20 atoms, 135 k-points, 6 steps): 5.2 min on 4 vCPUs (Intel Xeon Platinum 8488C).", "Our DFT code, r²SCAN single point with band energies (20 atoms, 120 k-points, bands at 118 k-points): 60 s on 16 vCPUs (AMD EPYC).", "Our DFT code, r²SCAN single point with density of states (20 atoms, 48 k-points, 384-point k-mesh for the density of states): 1.9 min on 4 vCPUs (Intel Xeon 6975P-C).", "Our DFT code, r²SCAN+SOC single point with density of states (20 atoms, 48 k-points, 384-point k-mesh for the density of states): 1.9 min on 16 vCPUs (AMD EPYC).", "Together these used 2.9 vCPU-hours."]}}